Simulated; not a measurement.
{"formula": "Ca2Pd5Au2In", "space_group": "P4/mbm", "property": "plasma frequency and Fermi velocity", "method": {"name": "r²SCAN", "program": "The DFT code and BoltzTraP2 26.3.1", "known_error": "In our tests on 28 metals, its plasma frequencies missed the measured ones by 13% in the median and were mostly too high, most of all in the magnets Fe and FeSn, at 1.7 and 2.6 times the measured."}, "notes": ["BoltzTraP2 interpolated the bands from 2475 irreducible k-points. The sums over the Fermi surface are at 300 K, without spin–orbit coupling. The plasma frequency is Drude's, unscreened. All electrons are taken to have one mean free path λ, which isn't calculated. Correlations that make electrons heavier are left out."], "values": {"plasma_frequency_eV": 3.51, "rms_fermi_velocity_1e5_m_per_s": 5.32, "resistivity_times_mean_free_path_1e-16_ohm_m2": 23.8, "lowest_plasma_frequency_eV": 2.66, "highest_plasma_frequency_eV": 4.77, "resistivity_times_mean_free_path_along_best_axis_1e-16_ohm_m2": 14.3, "resistivity_times_mean_free_path_along_worst_axis_1e-16_ohm_m2": 35.5}, "structure": {"cell": {"a": 9.682, "c": 4.048}, "sites": [["Ca", "4g", 0.169, 0.669, 0], ["Pd", "2c", 0, 0.5, 0.5], ["Pd", "8j", 0.0621, 0.1965, 0.5], ["Au", "4g", 0.3708, 0.8708, 0], ["In", "2a", 0, 0, 0]], "relaxed_in": "r²SCAN", "starting_structure": "a calculated one from the Alexandria database"}, "ground_state": {"method": "r²SCAN", "program": "dft", "energy_above_hull_meV_per_atom": 45, "magnetic_order": "none"}, "notes_on_the_results": {"notes": ["The plasma frequency is 2.66 eV in the ab plane and 4.77 along c, with a root mean square of 3.51. On their own k-mesh, these sums have 0.32 states per eV and atom at the Fermi level.", "The resistivity times λ is 35.5 × 10⁻¹⁶ Ω m² in the ab plane and 14.3 along c, with a harmonic mean of 23.8."]}, "run_times": {"this_property": ["r²SCAN single point with band energies, 15 runs (20 atoms, 112 k-points): from 29 s (bands at 33 k-points) to 2.5 min (bands at 320 k-points) on 16 vCPUs, summing to 23 min.", "BoltzTraP2, band interpolation and Boltzmann transport, 6 runs (20 atoms): from 4 s (7 bands, 33 irreducible k-points) to 50 s (8 bands, 2,475 irreducible k-points) on 4 vCPUs (AMD EPYC), summing to 75 s.", "Together these used 6.3 vCPU-hours."]}}